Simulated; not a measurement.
{"formula": "Sr2SnSe3", "space_group": "P-3m1", "property": "spin–orbit splittings at the band edges", "method": {"name": "r²SCAN with spin–orbit coupling", "program": "dft", "known_error": "In our tests on 11 semiconductors with no atom heavier than tellurium, r²SCAN's split-off energies were typically 5% under the measured ones (in Carrier and Wei, arXiv:cond-mat/0403409), while its gaps are usually too narrow, and its spin splittings have had only one test against measurement (Sakano et al., arXiv:1205.3005)."}, "notes": ["The bands, and so the gap, were made self-consistent with spin–orbit coupling, with no atom moved.", "The crystal has an inversion, which with time reversal keeps every level twofold, so no band's spins are split.", "The remaining notes are on the crystal's structure and ground state.", "The gap in r²SCAN+rVV10 is typically 20 to 30% too narrow, by our tests."], "caution": "The crystal's structure or ground state is in some doubt; see the notes after the results.", "values": {"r²SCAN_gap_without_the_coupling_eV": 1.67, "r²SCAN_gap_with_the_coupling_eV": 1.61, "valence_top_at": "A", "conduction_bottom_at": "A", "valence_spin_splitting_meV": 0, "valence_spin_splitting_coefficient_α_eV_Å": 0, "conduction_spin_splitting_meV": 0, "conduction_spin_splitting_coefficient_α_eV_Å": 0}, "structure": {"cell": {"a": 4.368, "c": 10.716}, "sites": [["Sr", "2d", "1/3", "2/3", 0.3305], ["Sn", "1a", 0, 0, 0], ["Se", "1b", 0, 0, 0.5], ["Se", "2d", "1/3", "2/3", 0.8383]], "relaxed_in": "r²SCAN+rVV10", "starting_structure": "a calculated one from the Open Quantum Materials Database"}, "ground_state": {"method": "r²SCAN+rVV10", "program": "dft", "energy_above_hull_meV_per_atom": 51, "magnetic_order": "none"}, "notes_on_the_results": {"notes": ["Without the coupling, neither edge is a threefold level that lies clear of the other bands, so no split-off energy is given.", "The remaining notes are on the crystal's structure and ground state.", "Another structure of this formula, one from Alexandria in space group C2/c, lies 16 meV per atom below the crystal."]}, "run_times": {"this_property": ["r²SCAN single point, 2 runs (6 atoms): 7 s (81 k-points) and 11 s (243 k-points) on 4 vCPUs (Intel Xeon).", "r²SCAN single point with band energies, 2 runs (6 atoms, 81 k-points): 8 s (bands at 4 k-points) and 20 s (bands at 58 k-points) on 4 vCPUs (Intel Xeon).", "r²SCAN+SOC single point with band energies (6 atoms, 81 k-points, with a search for the band edges over many further k-points): 4 s on 16 vCPUs (AMD EPYC).", "Together these used 4.1 vCPU-minutes."]}}